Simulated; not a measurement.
{"formula": "SrAg2SnSeS3", "space_group": "P1", "property": "band gap under pressure", "method": {"name": "r²SCAN+rVV10, from cells of slightly less and more volume with the shape and atoms relaxed, at 0 K", "program": "dft", "known_error": "In our tests of r²SCAN on nine mostly stiff crystals without moments, the gap's dE/d ln V was on average 1.0 eV from the measured one and its dE/dP 7 meV per GPa, though a soft crystal's error per GPa can be many times that."}, "notes": ["The slopes leave out spin–orbit coupling, which can change them.", "The remaining notes are on the crystal's structure and ground state.", "r²SCAN+rVV10 puts Cu's and Ag's filled d levels too high, so such a compound's gap is typically 0.6 to 1.1 eV too narrow, and can close."], "values": {"gap_slope_with_pressure_meV_per_GPa": -37.1, "gap_slope_with_log_volume_eV": 1.54, "least_direct_gap_slope_with_log_volume_eV": 1.26, "hydrostatic_bulk_modulus_GPa": 41.5}, "structure": {"cell": {"a": 6.285, "b": 6.317, "c": 6.347, "alpha": 111.69, "beta": 113.09, "gamma": 103.3}, "sites": [["Ag", "1a", 0, 0, 0], ["Ag", "1a", 0.3934, 0.3636, -0.0029], ["Sr", "1a", 0.193, 0.6754, 0.5077], ["Sn", "1a", 0.6808, 0.1618, 0.4901], ["Se", "1a", 0.0678, 0.551, 0.9087], ["S", "1a", 0.3046, 0.1856, 0.489], ["S", "1a", 0.6654, 0.1482, 0.1009], ["S", "1a", 0.7125, 0.7953, 0.5051]], "relaxed_in": "r²SCAN+rVV10", "starting_structure": "a calculated one from the Open Quantum Materials Database"}, "ground_state": {"method": "r²SCAN+rVV10", "program": "dft", "energy_above_hull_meV_per_atom": 29, "band_gap_eV": 0.41, "band_gap_with_spin_orbit_eV": 0.41, "magnetic_order": "none"}, "notes_on_the_results": {"notes": ["With 2% less and more volume (steps of 0.02 in ln V), and the shape and atoms relaxed, the pressure changes by +0.88 and −0.78 GPa, which is a bulk modulus of 41.5 GPa. Each 1% of volume changes a by 0.36%, b by 0.39% and c by 0.29%, and the angles too.", "The r²SCAN+rVV10 gap changes by −28 meV when squeezed and by +33 meV when stretched, so dE/d ln V is 1.54 eV and dE/dP is −37.1 meV per GPa.", "The least direct gap changes by −22 meV when squeezed and by +28 meV when stretched, so its dE/d ln V is 1.26 eV and its dE/dP is −30.4 meV per GPa."]}, "run_times": {"this_property": ["r²SCAN+rVV10 relaxation in a fixed cell, 11 runs (8 atoms, 6×6×6 k-mesh): from 23 s (3 steps) to 43 s (6 steps) on 16 vCPUs (AMD EPYC), summing to 5.6 min.", "r²SCAN+rVV10 single point with band energies, 3 runs (8 atoms, 5×5×5 k-mesh): from 12 s (bands at 106 k-points) to 13 s (bands at 119 k-points) on 16 vCPUs (AMD EPYC), summing to 38 s.", "Together these used 99 vCPU-minutes."]}}